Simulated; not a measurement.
{"formula": "LaSn2", "space_group": "Cmmm", "property": "plasma frequency and Fermi velocity", "method": {"name": "r²SCAN", "program": "The DFT code and BoltzTraP2 26.3.1", "known_error": "In our tests on 28 metals, its plasma frequencies missed the measured ones by 13% in the median and were mostly too high, most of all in the magnets Fe and FeSn, at 1.7 and 2.6 times the measured."}, "notes": ["BoltzTraP2 interpolated the bands from 523 irreducible k-points. The sums over the Fermi surface are at 300 K, without spin–orbit coupling. The plasma frequency is Drude's, unscreened. All electrons are taken to have one mean free path λ, which isn't calculated. Correlations that make electrons heavier are left out."], "structure": {"cell": {"a": 4.518, "b": 16.926, "c": 4.662}, "sites": [["La", "4i", 0, 0.3576, 0], ["Sn", "2a", 0, 0, 0], ["Sn", "2c", 0.5, 0, 0.5], ["Sn", "4j", 0, 0.1921, 0.5]], "relaxed_in": "r²SCAN", "starting_structure": "a calculated one from the Materials Project"}, "values": {"plasma_frequency_eV": 3.98, "rms_fermi_velocity_1e5_m_per_s": 6.15, "resistivity_times_mean_free_path_1e-16_ohm_m2": 20.6, "lowest_plasma_frequency_eV": 3.22, "highest_plasma_frequency_eV": 4.54, "resistivity_times_mean_free_path_along_best_axis_1e-16_ohm_m2": 15.8, "resistivity_times_mean_free_path_along_worst_axis_1e-16_ohm_m2": 29.3}, "ground_state": {"method": "r²SCAN", "program": "dft", "energy_above_hull_meV_per_atom": 15, "magnetic_order": "none"}, "notes_on_the_results": {"notes": ["The plasma frequency is 4.54 eV along a, 4.06 along c and 3.22 along b, with a root mean square of 3.98.", "The resistivity times λ is 15.8 × 10⁻¹⁶ Ω m² along a, 20.6 along c and 29.3 along b, with a harmonic mean of 20.6."]}, "run_times": {"this_property": ["r²SCAN single point with band energies (6 atoms, 280 k-points, bands at 84 k-points): 13 s on 4 vCPUs (AMD EPYC).", "r²SCAN single point with band energies, 4 runs (6 atoms, 280 k-points): from 10 s (bands at 320 k-points) to 18 s (bands at 523 k-points) on 16 vCPUs, summing to 53 s.", "BoltzTraP2, band interpolation and Boltzmann transport, 3 runs (6 atoms): from 4 s (4 bands, 84 irreducible k-points) to 6 s (5 bands, 523 irreducible k-points) on 4 vCPUs (AMD EPYC), summing to 15 s.", "Together these used 16 vCPU-minutes."]}}